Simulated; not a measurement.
{"formula": "SnTe", "space_group": "Fm-3m", "property": "an insulator's gap, onset of absorption and refractive index, with and without spin–orbit coupling", "method": {"name": "an absorption spectrum with spin–orbit coupling, starting from the crystal as relaxed in r²SCAN", "program": "dft", "settings": {"gap": "HSE06", "wavelength": 589, "thickness": 500}, "run_in": "r²SCAN with spin–orbit coupling", "in_general": "Direct transitions are summed as independent particles on r²SCAN's bands, with spin–orbit coupling and without it. Both spectra get the shift that would give the plain one the chosen gap. Excitons, local fields and phonons are left out. With HSE06's gap, it missed various papers' measurements by 0.4 eV on average, mostly too low, for 15 gaps of Tl, Pb and Bi compounds, and by +4% for eight indices. The DFT code gives the band edges and the shifted dielectric function. By standard formulas, our own scripts work out the absorption, the indices and a film's limiting efficiency under the ASTM G173 spectrum, from NREL."}, "notes": ["Optical spectrum by independent particles, in the DFT code with r²SCAN and spin–orbit coupling, on the structure that r²SCAN relaxed, without excitons, local fields or phonons. Each transition is smeared by 0.1 eV, which limits how well an onset is placed."], "caution": "Some of these results are doubtful; see the notes after them.", "values": {"band_gap_with_spin–orbit_coupling_in_eV": null, "excess_of_the_least_direct_gap_over_the_band_gap_with_spin–orbit_coupling_in_eV": null, "photon_energy_at_which_absorption_reaches_1_per_μm_with_spin–orbit_coupling_in_eV": null, "height_of_the_onset_of_absorption_above_the_band_gap_with_spin–orbit_coupling_in_eV": null, "spread_of_the_onset_of_absorption_between_polarisations_with_spin–orbit_coupling_in_eV": null, "absorption_coefficient_at_589_nm_with_spin–orbit_coupling_in_per_μm": null, "limiting_solar_efficiency_of_a_film_500_nm_thick_with_spin–orbit_coupling_in_%": null, "refractive_index_at_589_nm_with_spin–orbit_coupling": null, "refractive_index_at_589_nm_if_that_lies_below_the_direct_gap_with_spin–orbit_coupling": null, "long-wave_refractive_index_by_independent_particles_with_spin–orbit_coupling": null, "electronic_permittivity_by_independent_particles_with_spin–orbit_coupling": null, "birefringence_at_589_nm_with_spin–orbit_coupling": null, "birefringence_at_589_nm_if_that_lies_below_the_direct_gap_with_spin–orbit_coupling": null, "long-wave_birefringence_by_independent_particles_with_spin–orbit_coupling": null, "Abbe_number_with_spin–orbit_coupling": null}, "structure": {"cell": {"a": 6.37}, "sites": [["Sn", "4a", 0, 0, 0], ["Te", "4b", 0.5, 0.5, 0.5]], "relaxed_in": "r²SCAN", "starting_structure": "a measured one from the Crystallography Open Database"}, "notes_on_the_results": {"notes": ["The coupling has inverted r²SCAN's bands, as their symmetry shows, so the gap has closed and opened again. A shift would move such a gap the wrong way. So the spectrum isn't moved to the chosen gap. r²SCAN's least direct gap is 0.10 eV with the coupling and 0.13 without, and its band gap 0.10 and 0.13.", "Averaged over polarisations, absorption reaches 1 per μm (10⁴ cm⁻¹) at 0.15 eV, which is 0.06 eV above the band gap of 0.10 eV, and 10 per μm at 0.64 eV. At 589 nm (2.10 eV) it is 122 per μm.", "Up to 7 eV, the mean ε₂ has peaks of 76 at 1.7 eV and 5.1 at 6.2 eV.", "With the ions held, the mean permittivity is 65.75 in the static limit, for a long-wave index of 8.11. At 589 nm the refractive index is 2.39. That photon's energy lies above the direct gap, so the index there is the real part of a complex one, and can change fast with the wavelength. The index doesn't rise from 656 nm to 486, where it is 4.53 and 2.20, so it has no Abbe number.", "Sunlight (AM1.5G) offers 69.0 mA/cm² above the band gap of 0.10 eV, of which a film 500 nm thick on a mirror, with no reflection at its front, absorbs 68.9. With only the radiative loss of a perfect absorber with that gap, the film's efficiency would be 0.2%.", "Without the coupling, by the same functional and shift, absorption would reach 1 per μm at 0.35 eV, which is 0.22 eV above its band gap of 0.13 eV; at 589 nm the absorption would be 123 per μm and the index 2.39; the film's efficiency would be 0.4%.", "With the coupling the unshifted direct gap is under 0.15 eV. In this sum one k-point at so narrow a gap stands for its whole cell of the mesh, or is missed, so the absorption near the edge and the permittivity can be out several times over.", "These values don't count as results."]}, "run_times": {"this_calculation": ["HSE06 single point with band energies, 4 runs (2 atoms, 6×6×6 k-mesh): from 9 s to 42 s (both of those: bands at 3 k-points) on 16 vCPUs (Intel Xeon), summing to 71 s.", "r²SCAN+SOC single point with band energies (2 atoms, 6×6×6 k-mesh, with a search for the band edges over many further k-points): 10 s on 4 vCPUs (Intel Xeon).", "r²SCAN+SOC ground state and band symmetries (2 atoms, 6×6×6 k-mesh): 10 s on 16 vCPUs (Intel Xeon).", "r²SCAN+SOC single point with independent-particle optics (2 atoms, 432 k-points, 54,000-point k-mesh for the optics, 26 empty bands): 1.8 min on 16 vCPUs (AMD EPYC).", "r²SCAN single point with independent-particle optics, 2 runs (2 atoms, 13 empty bands): 13 s (8×8×8 k-mesh) and 70 s (432 k-points, 54,000-point k-mesh for the optics) on 4 vCPUs (Intel Xeon).", "Together these used 56 vCPU-minutes."]}}